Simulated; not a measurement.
{"formula": "Cr3C2", "space_group": "Pnma", "property": "vacancy", "of": {"defect": "Cr vacancy", "site": ["Cr", "4c", 0.0233, 0.25, 0.0971], "charge": 0}, "method": {"name": "r²SCAN supercell, relaxed in a fixed cell", "program": "dft", "known_error": "In 25 pure metals the vacancy's energy was 0.3 eV from the measured one on average and up to 1.1 eV off; no alloy or metallic compound was checked, and of magnetic compounds only two oxides, whose O vacancies were 0.3 and 0.9 eV too high."}, "notes": ["It is in an antiferromagnetic supercell of 120 atoms that repeats every 10.1 Å.", "In the compound the chemical potential of Cr is at most its element's, and wherever it is lower, the vacancy costs less by as much.", "An element's sites are numbered in the order in which the structure lists them.", "The remaining notes are on the crystal's structure and ground state.", "r²SCAN can give a metal moments that are too large, or that the real one lacks, and can choose the wrong order."], "caution": "The crystal's structure or ground state is in some doubt; see the notes after the results.", "structure": {"cell": {"a": 5.543, "b": 2.795, "c": 11.504}, "sites": [["Cr", "4c", 0.0233, 0.25, 0.0971], ["Cr", "4c", 0.181, 0.25, 0.7269], ["Cr", "4c", 0.3674, 0.25, 0.9303], ["C", "4c", 0.0982, 0.25, 0.294], ["C", "4c", 0.2338, 0.25, 0.5461]], "relaxed_in": "r²SCAN", "starting_structure": "a measured one from the Crystallography Open Database"}, "values": {"formation_energy_with_its_atom_put_in_its_element_eV": 1.98, "the_same_with_no_atom_moved_eV": 2.16, "element_as": "antiferromagnetic bcc Cr (space group Im-3m)", "change_of_net_moment_muB": 4.9}, "ground_state": {"method": "r²SCAN", "program": "dft", "energy_above_hull_meV_per_atom": 0, "magnetic_order": "antiferromagnetic"}, "notes_on_the_results": {"notes": ["Of the sites that DFT relaxed, the cheapest is Cr1.", "Relaxing moves the nearest atoms: 4 C by 0.02 Å outwards on average.", "A learned potential (PET-OMat) gave DFT its first guesses, and found no other low minimum by pushing the atoms around this vacancy. Also relaxed: Cr3, 0.35 eV higher (its largest move is C's 0.18 Å); Cr2, 0.44 eV higher (its largest move is C's 0.24 Å). That comparison is only on the relaxation's coarser k-points.", "The remaining notes are on the crystal's structure and ground state.", "Learned potentials relaxed some other structures of this formula and put them higher, and DFT didn't calculate them, so one may still be lower."]}, "run_times": {"this_property": ["Choice of a supercell: 2 s on 16 vCPUs (AMD EPYC).", "The learned potential PET-OMat, relaxations of a supercell with a vacancy (119 atoms, 3 defect positions): 72 s on 16 vCPUs (AMD EPYC).", "r²SCAN relaxation in a fixed cell, 4 runs (16 k-points, spin-polarised): from 4.1 min to 6.7 min (both of those: 119 atoms, 5 steps) on 16 vCPUs (AMD EPYC), summing to 20 min.", "r²SCAN single point, 4 runs (spin-polarised): from 64 s (20 atoms, 864 k-points) to 3.7 min (119 atoms, 16 k-points) on 16 vCPUs (AMD EPYC), summing to 11 min.", "r²SCAN single point (20 atoms, 96 k-points, spin-polarised): 36 s on 4 vCPUs (AMD EPYC).", "r²SCAN single point (119 atoms, 144 k-points, spin-polarised): 12 min on 32 vCPUs (AMD EPYC).", "Together these used 15 vCPU-hours.", "Its runs, timed or not, include those on the perfect crystal, but not any shared ones behind its element's energy."]}}